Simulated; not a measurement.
{"formula": "Be4MnSe5", "space_group": "I-4", "property": "refractive index and optical absorption", "method": {"name": "r²SCAN by independent particles, moved to HSE06's gap, without excitons, local fields, phonons or spin–orbit coupling", "program": "dft", "known_error": "We have no test on magnets, and in our tests on 54 other crystals with direct gaps over 1.2 eV, it missed the refractive index measured below the gap by 3% on average."}, "notes": ["In a magnet one shift for all transitions is crude, and those within an ion's own shell, which colour many such crystals, are missing.", "The onsets share the error of HSE06's gap. In our tests on eight chalcogenides of divalent manganese, HSE06 missed the measured gap by 0.3 eV on average, and was about 1 eV too narrow in the one oxide.", "The remaining notes are on the crystal's structure and ground state.", "r²SCAN can choose the wrong magnetic order, or give one to a crystal that really has none."], "caution": "Some of these results are doubtful; see the notes after them.", "structure": {"cell": {"a": 8.366, "c": 5.327}, "sites": [["Be", "8g", 0.0993, 0.3055, 0.502], ["Mn", "2a", 0, 0, 0], ["Se", "2c", 0, 0.5, 0.25], ["Se", "8g", 0.1095, 0.7848, 0.7233]], "relaxed_in": "r²SCAN", "starting_structure": "a calculated one, made by putting other elements into a structure from the Materials Project or the Crystallography Open Database and relaxing it with the learned potential PET-OMat"}, "values": {"refractive_index_at_long_wavelengths": 2.32, "electronic_permittivity": 5.39, "refractive_index_at_589_nm": 2.4, "refractive_index_at_589_nm_by_polarisation": {"across c": 2.4, "along c": 2.41}, "birefringence_at_long_wavelengths": 0.007, "birefringence_at_589_nm": 0.008, "abbe_number": 23, "onset_of_direct_absorption_at_1_per_μm_eV": 3.82, "onset_above_band_gap_eV": 0.54, "onset_of_direct_absorption_at_10_per_μm_eV": 4.9, "direct_absorption_at_589_nm_per_μm": 0, "efficiency_of_an_ideal_solar_cell_0.5_μm_thick_by_direct_absorption_percent": 0.2}, "ground_state": {"method": "r²SCAN", "program": "dft", "energy_above_hull_meV_per_atom": 36, "magnetic_order": "antiferromagnetic"}, "notes_on_the_results": {"notes": ["Every transition is moved up by 0.90 eV, which makes the least direct gap 3.70 eV, as in HSE06. The band gap in HSE06 is 3.28 eV, and without phonons nothing is absorbed between the two.", "The transition across r²SCAN's least direct gap is weak: its Kane energy 2|p|²/m is 0.01 eV, as a mean over polarisations (0.02 across c and 0.00 along c). The first transition at that point whose mean Kane energy is 1 eV or more lies 2.03 eV higher.", "Some polarisation reaches 1 per μm at 3.78 eV, and at 3.87 eV all of them do, a spread of 0.09 eV.", "Up to 11 eV, the mean ε₂, smoothed by 0.1 eV, has peaks of 0.69 at 4.2 eV and 14 at 7.7 eV.", "The order of its spins splits polarisations that the given structure makes alike, so the spread of the onsets is unsure, and the birefringence may owe something to that order.", "The remaining notes are on the crystal's structure and ground state.", "Without a U, the gap in r²SCAN of a compound with moments on an open d shell can be several times too narrow."]}, "run_times": {"this_property": ["HSE06 single point with band energies (20 atoms, 24 k-points, bands at 5 k-points, spin-polarised): 76 s on 16 vCPUs (Intel Xeon).", "r²SCAN single point with independent-particle optics (20 atoms, 128 k-points, 32-point k-mesh for the optics, 187 bands, k·p interpolation between the k-points, spin-polarised): 1.8 min on 16 vCPUs (Intel Xeon).", "r²SCAN single point with independent-particle optics (20 atoms, 128 k-points, 1 k-point for the optics, 46 empty bands, spin-polarised): 3.7 min on 16 vCPUs (Intel Xeon).", "Together these used 1.8 vCPU-hours."]}}